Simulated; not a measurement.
{"film": "amorphous Y₂Si₂O₇", "gas": "NH₃", "bond": "Si–O", "reaction": "Si–O + NH₃ → Si–NH₂ + H–O", "method": "Plane-wave PAW DFT in VASP 6.6.1, at Γ, in fixed periodic cells with one molecule and no spin. The learned potential PET-MAD, with D3(BJ), proposed paths from each bond's roomiest sides, chose the bonds that DFT repeats, and chose the optimiser's steps. r²SCAN+rVV10 converged every minimum and saddle on its own forces at 400 eV, and relaxed down both sides of each saddle. Vibrations, and the energies that an outcome or a doubt quotes, are also at those settings. The other energies are single points at those structures, at 600 eV and with harder PAW datasets for most non-metals, in r²SCAN+rVV10, r²SCAN, rev-vdW-DF2 and PBE0-D3(BJ), of which the last three may prefer other structures. The top and the products were also tried as a triplet and with opposed spins, in r²SCAN+rVV10.", "cells": "The film is modelled by 5 periodic cells, with no surface, which were chosen from 8 for a low energy and a wide gap. They were quenched from the melt, with springs to keep hot anions from pairing: 5 by the learned potential NEP89, under 1 GPa, at a median of about 9 K/ps. The learned potential PET-MAD-S 1.6 then annealed each briefly and kept whichever of 210 or more local disturbances lowered it, and r²SCAN+rVV10 relaxed it to zero stress. This record uses 3 of them, with their atoms relaxed again in VASP.", "atoms_in_a_cell": {"O": 70, "Si": 20, "Y": 20}, "check_against_measurements": "These reactions missed our check against the literature, which is thin, and covers only H₂O and H₂ at Si–O, Ge–O, Si–Si and Si–N. With zero-point energies, r²SCAN+rVV10's lowest energies of reaction were 0.5 to 1.6 eV under four measured enthalpies, in silica, a sodium silicate and amorphous silicon, with one sign right. That mean error of 1.1 eV, or 530% of their size, misses both our first mark of 35% and the looser 0.3 eV that replaced it. Looking afterwards, we found each measured value between our lowest and typical ones, so these quickly made cells' most strained bonds are probably weaker than those that such measurements see. Only two of three measured orders were right, as H₂ came out harder to free from silicon than from its nitride. Two barriers met their mark of 25% on average, which says little: H₂'s release from silicon was 36% too high, and SiO₂'s typical barrier for H₂O matched a value that a model only extrapolates from the growth of cracks.", "known_errors": "In 14 such reactions of small molecules, all four functionals put the top too low against CCSD(T), by 0.16 to 0.23 eV on average (12 to 18%). So their agreement doesn't bound the error, and a rate may be 10³ to 10⁴ times too high at 25 °C, though tunnelling would raise the true one. Their energies of reaction were 0.03 to 0.05 eV off (4 to 8%). At 26 bonds in films, none of them a sulphide or selenide, our second DFT code agreed in r²SCAN+rVV10 to about 0.01 eV (1 to 2%). So did a 2×2×2 mesh, but for In₂O₃ and silicon's Si–Si, where it was 0.05 to 0.08 eV higher (3 to 13%). The search can miss the molecule's lowest pose near a bond, which leaves a barrier too low. The rest is by the learned potential. In a cell twice as wide, tops moved by 0.05 eV on average (3%) and products by 0.08 eV (13%), mostly down. The choice of random bonds leaves a typical value unsure by about 0.2 eV (11% of a top, and 27% of an energy of reaction), and a lowest value depends on these cells' few most strained bonds. The search is less sure in a film with a metal. In three of six such cases, twice the effort found a top or products 0.3 to 0.4 eV lower (about half the lowest values' mean size). It moved medians by up to 0.4 eV (45% of their mean size) for H₂O, and by up to 1.9 eV (160%) for HBr in Al₂O₃, so a large molecule's typical values in a dense film mean little.", "definitions": "The molecule H–Y splits across one of the film's bonds M–X, to give M–Y and X–H. Here M is Si, X is O, and Y is the molecule's N. In a silicate X may have no second Si, so that the reaction there cuts no bridge between two Si. Energies over the free gas include the strain of making room in a cell of fixed volume, which a surface would spare, and which can outweigh the bonds' own energies in a dense film or for a large molecule. The molecule reacts alone, inside the film. A second molecule, a surface, a charge or a radical can lower the barrier greatly. Other reactions, as where H goes to an atom that isn't bonded to M, weren't searched, and may be easier or end lower. These products too may lie lower once they have moved further apart. The top is the path's highest saddle, and the barrier counts from the lowest minimum found before it, which is usually the intact molecule near the bond or bound to M. Its way through the film to that minimum isn't included, and may be the slower step. The potential also proposed other forms of the molecule and of the products near the path's two ends, and the ways between those and the path weren't followed. The energy of reaction is that of the products' lowest form found. Where the film relaxed lower once the gas was taken away, energies count from that. Rates are for one bond, by harmonic transition-state theory, with no tunnelling or back reaction. Only the molecule, M, X and X's own H vibrate, none more softly than 60 cm⁻¹. A prefactor goes with the barrier as given, and so holds the zero-point term. The rate at 1 bar is the rate once there times the chance that a molecule is there, in equilibrium with an ideal gas, and free energies have each gas at 1 bar. The film needn't last at these temperatures.", "search": "The cells have 240 such bonds. The potential searched 24 at random, and 24 more whose tops or products were their cell's lowest in a quicker look at the rest. At the random ones it found a saddle at 22, the molecule falling apart once it was put there at 1 and other bonds reacting too or instead at 1. Those counts aren't DFT's. At each bond with a barrier the potential then tried eight more poses of the intact molecule, and any in which the film had moved far or settled was passed over. DFT relaxed the lowest if it looked likely to add at least 0.08 eV and a tenth to the barrier, beyond any lasting change of the film at the path's start. ", "summary_eV": {"the lowest top over the free gas": {"r²SCAN+rVV10": 0.35, "r²SCAN": 0.69, "rev-vdW-DF2": 0.45, "PBE0-D3(BJ)": 0.35, "note": "M and X stay bonded."}, "the barrier at the bond with the lowest top": {"r²SCAN+rVV10": 1.17, "r²SCAN": 1.19, "rev-vdW-DF2": 1.05, "PBE0-D3(BJ)": 1.15, "note": "M and X stay bonded."}, "the lowest energy of reaction": {"r²SCAN+rVV10": -0.02, "r²SCAN": 0.3, "rev-vdW-DF2": 0.16, "PBE0-D3(BJ)": -0.08}, "a typical top over the free gas": {"r²SCAN+rVV10": 2.48, "r²SCAN": 2.8, "rev-vdW-DF2": 2.46, "PBE0-D3(BJ)": 2.41, "note": "It's over 3 bonds. A doubt at one of them: The path's own end is only 0.01 eV under its top, so the way on to the products' lowest form may pass higher. A doubt at one of them: With the gas taken from the path's start, the film relaxes to a form 1.03 eV over its first, so energies over the bare film may be too high by as much, and the barrier off by as much."}, "a typical barrier": {"r²SCAN+rVV10": 1.33, "r²SCAN": 1.34, "rev-vdW-DF2": 1.2, "PBE0-D3(BJ)": 1.34, "note": "It's over 3 bonds. A doubt at one of them: The path's own end is only 0.01 eV under its top, so the way on to the products' lowest form may pass higher. A doubt at one of them: With the gas taken from the path's start, the film relaxes to a form 1.03 eV over its first, so energies over the bare film may be too high by as much, and the barrier off by as much."}, "a typical energy of reaction": {"r²SCAN+rVV10": 1.29, "r²SCAN": 1.59, "rev-vdW-DF2": 1.42, "PBE0-D3(BJ)": 1.13, "note": "It's over 3 bonds. A doubt at one of them: With the gas taken from the path's start, the film relaxes to a form 1.03 eV over its first, so energies over the bare film may be too high by as much, and the barrier off by as much."}}, "methods_agree_on": {"the sign of the lowest energy of reaction": false, "the sign of a typical energy of reaction": true, "the order of the bonds' tops": true, "the order of their energies of reaction": false}, "bonds": [{"cell": 1, "atoms_M_and_X": [87, 32], "chosen_for": "being typical", "outcome": "The path has one saddle. The barrier counts from another minimum of the molecule's, which lies 0.82 eV under the path's start. The molecule rests on another atom than M, and the barrier includes its move from there, where it may split more easily. With the rest of the film held, the reacting atoms have no unstable vibration at the top, so their softest stands in for it, and any rate is rougher. The products' lowest form is 0.95 eV under the path's own end.", "over_the_free_gas_and_the_bare_film_eV": {"before the top": {"r²SCAN+rVV10": 1.24, "r²SCAN": 1.56, "rev-vdW-DF2": 1.39, "PBE0-D3(BJ)": 1.24}, "top": {"r²SCAN+rVV10": 2.65, "r²SCAN": 2.98, "rev-vdW-DF2": 2.61, "PBE0-D3(BJ)": 2.6}, "products": {"r²SCAN+rVV10": 1.21, "r²SCAN": 1.53, "rev-vdW-DF2": 1.24, "PBE0-D3(BJ)": 1.11}}, "barrier_eV": {"r²SCAN+rVV10": 1.41, "r²SCAN": 1.42, "rev-vdW-DF2": 1.21, "PBE0-D3(BJ)": 1.36}, "r²SCAN+rVV10": {"zero-point_energies_to_add_eV": {"before the top": 0.19, "top": 0.12, "products": 0.17}, "bare_film": {"M's_neighbours_Å": "O 1.61, O 1.62, O 1.64, O 1.67", "X's_neighbours_Å": "Si 1.66, Si 1.67", "angles_at_X_from_M_degrees": [123], "distances_Å": {"M–X": 1.67}, "Bader_charges": {"M": 3.22, "X": -1.66}, "gap_at_Γ_eV": {"r²SCAN+rVV10": 4.9, "PBE0-D3(BJ)": 6.87}}, "before the top": {"distances_Å": {"M–X": 1.67, "M–Y": 3.57, "Y–H": 1.01, "X–H": 4.48}, "Bader_charges": {"M": 3.22, "X": -1.66, "Y": -1.34, "H": 0.47}, "Y's_neighbours_Å": "H 1.01, H 1.01, H 1.02, Y 2.37", "other_bonds_changed": {"made": {"O–Y": 1, "Y–N(Y)": 1}}, "gap_at_Γ_eV": {"r²SCAN+rVV10": 4.88, "PBE0-D3(BJ)": 6.86}}, "top": {"distances_Å": {"M–X": 2.27, "M–Y": 1.9, "Y–H": 1.02, "X–H": 1.87}, "Bader_charges": {"M": 3.18, "X": -1.58, "Y": -1.52, "H": 0.47}, "other_bonds_changed": {"made": {"O–Y": 1, "Y–N(Y)": 1}}, "gap_at_Γ_eV": {"r²SCAN+rVV10": 4.82, "PBE0-D3(BJ)": 6.77}}, "products": {"distances_Å": {"M–X": 3.26, "M–Y": 1.79, "Y–H": 3.33, "X–H": 0.98}, "Bader_charges": {"M": 3.19, "X": -1.46, "Y": -1.7, "H": 0.63}, "Y's_neighbours_Å": "H 1.03, H 1.04, Si 1.79, Si 1.94", "other_bonds_changed": {"made": {"O–Y": 1, "Si–N(Y)": 1}}, "gap_at_Γ_eV": {"r²SCAN+rVV10": 4.82, "PBE0-D3(BJ)": 6.78}}, "atoms_about_M_at_the_top_Å": "Si(M) 0.00 0.00 0.00; O 0.35 -0.35 -1.53; O -0.58 -1.36 0.71; O 1.30 0.38 0.94; N(Y) -1.83 0.44 -0.28; O(X) -0.13 2.22 -0.44; H(H) -1.82 1.43 -0.55; H -2.40 0.21 0.57; H -2.25 0.03 -1.13; O -0.88 1.84 2.06; Si -0.99 2.92 0.76; Y 0.67 1.71 -2.88; O -3.24 -0.63 1.75; O 2.07 2.94 1.46; O -2.62 2.99 0.43; O -3.23 0.70 -2.41; O -4.46 -0.61 -0.57; O -0.43 4.29 1.42; Y -4.26 1.73 -0.74", "rates": {"25 °C": {"log10_prefactor_per_s": 13.9, "log10_rate_once_there_per_s": -10.0, "log10_rate_at_1_bar_per_s": -42.1, "its_range_over_the_methods": [-47.5, -41.2], "free_energy_of_reaction_eV": 1.85}, "400 °C": {"log10_prefactor_per_s": 13.3, "log10_rate_once_there_per_s": 2.8, "log10_rate_at_1_bar_per_s": -16.4, "its_range_over_the_methods": [-18.8, -16.0], "free_energy_of_reaction_eV": 2.52}, "900 °C": {"log10_prefactor_per_s": 13.1, "log10_rate_once_there_per_s": 7.1, "log10_rate_at_1_bar_per_s": -7.5, "its_range_over_the_methods": [-8.9, -7.3], "free_energy_of_reaction_eV": 3.37}}}}, {"cell": 2, "atoms_M_and_X": [74, 48], "chosen_for": "low products", "outcome": "The path has one saddle. The barrier counts from another minimum of the molecule's, which lies 2.43 eV under the path's start. That minimum was found close by in another search, which may not be among these runs. The molecule rests on another atom than M, and the barrier includes its move from there, where it may split more easily. With the rest of the film held, the reacting atoms have no unstable vibration at the top, so their softest stands in for it, and any rate is rougher.", "over_the_free_gas_and_the_bare_film_eV": {"before the top": {"r²SCAN+rVV10": -0.38, "r²SCAN": -0.05, "rev-vdW-DF2": -0.16, "PBE0-D3(BJ)": -0.38}, "top": {"r²SCAN+rVV10": 2.07, "r²SCAN": 2.37, "rev-vdW-DF2": 2.14, "PBE0-D3(BJ)": 1.95}, "products": {"r²SCAN+rVV10": -0.02, "r²SCAN": 0.3, "rev-vdW-DF2": 0.16, "PBE0-D3(BJ)": -0.08}}, "barrier_eV": {"r²SCAN+rVV10": 2.45, "r²SCAN": 2.43, "rev-vdW-DF2": 2.3, "PBE0-D3(BJ)": 2.33}, "r²SCAN+rVV10": {"zero-point_energies_to_add_eV": {"before the top": 0.15, "top": 0.11, "products": 0.13}, "bare_film": {"M's_neighbours_Å": "O 1.63, O 1.63, O 1.63, O 1.65", "X's_neighbours_Å": "Si 1.65, Y 2.39, Y 2.47", "angles_at_X_from_M_degrees": [92, 122], "distances_Å": {"M–X": 1.65}, "Bader_charges": {"M": 3.2, "X": -1.57}, "gap_at_Γ_eV": {"r²SCAN+rVV10": 4.62, "PBE0-D3(BJ)": 6.63}}, "before the top": {"distances_Å": {"M–X": 1.6, "M–Y": 3.62, "Y–H": 1.02, "X–H": 2.01}, "Bader_charges": {"M": 3.21, "X": -1.56, "Y": -1.37, "H": 0.48}, "Y's_neighbours_Å": "H 1.02, H 1.02, H 1.03, Y 2.51, Y 2.61", "other_bonds_changed": {"made": {"Y–N(Y)": 2}}, "gap_at_Γ_eV": {"r²SCAN+rVV10": 4.7, "PBE0-D3(BJ)": 6.7}}, "top": {"distances_Å": {"M–X": 2.08, "M–Y": 1.84, "Y–H": 1.04, "X–H": 1.67}, "Bader_charges": {"M": 3.19, "X": -1.41, "Y": -1.62, "H": 0.53}, "other_bonds_changed": {"made": {"O–Y": 2, "Y–N(Y)": 1}, "parted": {"O–Y": 2, "O(X)–Y": 1}}, "gap_at_Γ_eV": {"r²SCAN+rVV10": 4.68, "PBE0-D3(BJ)": 6.65}}, "products": {"distances_Å": {"M–X": 3.25, "M–Y": 1.74, "Y–H": 3.21, "X–H": 0.97}, "Bader_charges": {"M": 3.18, "X": -1.37, "Y": -1.73, "H": 0.63}, "Y's_neighbours_Å": "H 1.02, H 1.04, Si 1.74, Y 2.38", "other_bonds_changed": {"made": {"O–Y": 1, "Y–N(Y)": 1}, "parted": {"O–Y": 2, "O(X)–Y": 1}}, "gap_at_Γ_eV": {"r²SCAN+rVV10": 4.71, "PBE0-D3(BJ)": 6.7}}, "atoms_about_M_at_the_top_Å": "Si(M) 0.00 0.00 0.00; O -0.65 -0.81 -1.24; O 1.52 0.50 -0.28; O 0.24 -1.39 0.97; N(Y) -1.29 0.67 1.12; O(X) -0.66 1.81 -0.79; H(H) -1.68 1.36 0.45; H -1.79 -0.18 1.49; H -1.04 1.22 1.97; Y -1.61 0.93 -2.42; O 0.85 2.72 1.37; Y 1.23 2.64 -1.29; O 0.56 1.10 -2.96; O -3.55 -0.10 -0.33; O -2.30 -1.10 2.60; O -0.68 1.81 3.44; Y -3.88 0.99 1.71; O -3.04 2.98 1.59", "rates": {"25 °C": {"log10_prefactor_per_s": 13.0, "log10_rate_once_there_per_s": -28.4, "log10_rate_at_1_bar_per_s": -32.3, "its_range_over_the_methods": [-37.4, -30.3], "free_energy_of_reaction_eV": 0.59}, "400 °C": {"log10_prefactor_per_s": 12.6, "log10_rate_once_there_per_s": -5.8, "log10_rate_at_1_bar_per_s": -12.2, "its_range_over_the_methods": [-14.5, -11.3], "free_energy_of_reaction_eV": 1.25}, "900 °C": {"log10_prefactor_per_s": 12.4, "log10_rate_once_there_per_s": 1.9, "log10_rate_at_1_bar_per_s": -5.3, "its_range_over_the_methods": [-6.6, -4.8], "free_energy_of_reaction_eV": 2.1}}}}, {"cell": 3, "atoms_M_and_X": [72, 13], "chosen_for": "a low top", "outcome": "The path has one saddle. The molecule rests on another atom than M, and the barrier includes its move from there, where it may split more easily. With the rest of the film held, the reacting atoms have no unstable vibration at the top, so their softest stands in for it, and any rate is rougher. The products' lowest form is 0.23 eV under the path's own end. M and X stay bonded in the products.", "over_the_free_gas_and_the_bare_film_eV": {"before the top": {"r²SCAN+rVV10": -0.82, "r²SCAN": -0.5, "rev-vdW-DF2": -0.6, "PBE0-D3(BJ)": -0.8}, "top": {"r²SCAN+rVV10": 0.65, "r²SCAN": 0.98, "rev-vdW-DF2": 0.78, "PBE0-D3(BJ)": 0.67}, "products": {"r²SCAN+rVV10": 0.33, "r²SCAN": 0.65, "rev-vdW-DF2": 0.45, "PBE0-D3(BJ)": 0.3}}, "barrier_eV": {"r²SCAN+rVV10": 1.46, "r²SCAN": 1.48, "rev-vdW-DF2": 1.38, "PBE0-D3(BJ)": 1.47}, "r²SCAN+rVV10": {"zero-point_energies_to_add_eV": {"before the top": 0.14, "top": 0.09, "products": 0.13}, "bare_film": {"M's_neighbours_Å": "O 1.61, O 1.61, O 1.61, O 1.67", "X's_neighbours_Å": "Si 1.61, Y 2.16, Y 2.55", "angles_at_X_from_M_degrees": [120, 130], "distances_Å": {"M–X": 1.61}, "Bader_charges": {"M": 3.23, "X": -1.56}, "gap_at_Γ_eV": {"r²SCAN+rVV10": 4.72, "PBE0-D3(BJ)": 6.71}}, "before the top": {"distances_Å": {"M–X": 1.61, "M–Y": 3.01, "Y–H": 1.02, "X–H": 1.99}, "Bader_charges": {"M": 3.23, "X": -1.55, "Y": -1.34, "H": 0.43}, "Y's_neighbours_Å": "H 1.02, H 1.03, H 1.03, Y 2.42, Y 2.76", "other_bonds_changed": {"made": {"Y–N(Y)": 2}}, "gap_at_Γ_eV": {"r²SCAN+rVV10": 4.77, "PBE0-D3(BJ)": 6.74}}, "top": {"distances_Å": {"M–X": 1.73, "M–Y": 2.29, "Y–H": 2.09, "X–H": 0.98}, "Bader_charges": {"M": 3.2, "X": -1.45, "Y": -1.5, "H": 0.63}, "other_bonds_changed": {"made": {"Y–N(Y)": 2}}, "gap_at_Γ_eV": {"r²SCAN+rVV10": 4.72, "PBE0-D3(BJ)": 6.56}}, "products": {"distances_Å": {"M–X": 1.76, "M–Y": 1.88, "Y–H": 3.42, "X–H": 0.97}, "Bader_charges": {"M": 3.22, "X": -1.46, "Y": -1.63, "H": 0.63}, "Y's_neighbours_Å": "H 1.02, H 1.03, Si 1.88, Y 2.39", "other_bonds_changed": {"made": {"Y–N(Y)": 1}}, "gap_at_Γ_eV": {"r²SCAN+rVV10": 4.89, "PBE0-D3(BJ)": 6.84}}, "atoms_about_M_at_the_top_Å": "Si(M) 0.00 0.00 0.00; O -0.29 0.35 1.54; O -1.02 0.74 -1.01; O(X) 1.61 -0.62 0.07; O -0.71 -1.59 0.00; H(H) 2.19 0.16 0.27; N(Y) 1.17 1.97 0.04; H 0.49 2.51 0.58; H 1.82 1.74 0.81; O 1.38 0.41 -2.55; Y 0.18 2.42 -2.04; Y 3.00 -0.93 -1.80; Y 2.63 -1.65 2.30; O 3.77 1.20 -0.84; O 0.14 3.54 2.03; O 3.46 0.34 2.31; O 4.24 -1.32 0.19; O 2.12 3.60 -2.27; Y 3.27 3.54 -0.33", "rates": {"25 °C": {"log10_prefactor_per_s": 13.4, "log10_rate_once_there_per_s": -11.4, "log10_rate_at_1_bar_per_s": -11.4, "its_range_over_the_methods": [-13.3, -10.3], "free_energy_of_reaction_eV": 0.93}, "400 °C": {"log10_prefactor_per_s": 13.0, "log10_rate_once_there_per_s": 2.1, "log10_rate_at_1_bar_per_s": -1.1, "its_range_over_the_methods": [-3.5, -1.1], "free_energy_of_reaction_eV": 1.58}, "900 °C": {"log10_prefactor_per_s": 12.9, "log10_rate_once_there_per_s": 6.7, "log10_rate_at_1_bar_per_s": 1.4, "its_range_over_the_methods": [0.0, 1.4], "free_energy_of_reaction_eV": 2.4}}}, "doubts": ["Some of these results are doubtful; see the notes after them."], "notes_on_the_results": {"doubts": ["The path's own end is only 0.09 eV under its top, so the way on to the products' lowest form may pass higher."]}}, {"cell": 3, "atoms_M_and_X": [73, 10], "chosen_for": "being typical", "outcome": "The path has 4 saddles. On the way H rests on another atom than X. The molecule rests on another atom than M, and the barrier includes its move from there, where it may split more easily. With the rest of the film held, the reacting atoms have no unstable vibration at the top, so their softest stands in for it, and any rate is rougher. The products' lowest form is 1.18 eV under the path's own end.", "over_the_free_gas_and_the_bare_film_eV": {"before the top": {"r²SCAN+rVV10": 0.05, "r²SCAN": 0.36, "rev-vdW-DF2": 0.21, "PBE0-D3(BJ)": -0.04}, "top": {"r²SCAN+rVV10": 2.42, "r²SCAN": 2.74, "rev-vdW-DF2": 2.42, "PBE0-D3(BJ)": 2.44}, "products": {"r²SCAN+rVV10": 1.19, "r²SCAN": 1.49, "rev-vdW-DF2": 1.42, "PBE0-D3(BJ)": 1.03}}, "barrier_eV": {"r²SCAN+rVV10": 2.36, "r²SCAN": 2.38, "rev-vdW-DF2": 2.21, "PBE0-D3(BJ)": 2.47}, "r²SCAN+rVV10": {"zero-point_energies_to_add_eV": {"before the top": 0.14, "top": 0.1, "products": 0.13}, "each_step's_start,_saddle_and_end_over_the_path's_start,_at_the_search's_settings,_eV": [[0.0, 1.59, 1.42], [1.42, 1.47, 1.45], [1.45, 2.17, 1.95], [1.94, 2.38, 2.36]], "bare_film": {"M's_neighbours_Å": "O 1.61, O 1.64, O 1.64, O 1.64", "X's_neighbours_Å": "Si 1.64, Y 2.27, Y 2.35", "angles_at_X_from_M_degrees": [121, 128], "distances_Å": {"M–X": 1.64}, "Bader_charges": {"M": 3.21, "X": -1.56}, "gap_at_Γ_eV": {"r²SCAN+rVV10": 4.72, "PBE0-D3(BJ)": 6.71}}, "before the top": {"distances_Å": {"M–X": 1.64, "M–Y": 4.07, "Y–H": 1.02, "X–H": 3.18}, "Bader_charges": {"M": 3.2, "X": -1.56, "Y": -1.34, "H": 0.44}, "Y's_neighbours_Å": "H 1.01, H 1.02, H 1.02, Y 2.35", "other_bonds_changed": {"made": {"Y–N(Y)": 1}}, "gap_at_Γ_eV": {"r²SCAN+rVV10": 4.63, "PBE0-D3(BJ)": 6.61}}, "top": {"distances_Å": {"M–X": 2.57, "M–Y": 1.76, "Y–H": 2.34, "X–H": 1.0}, "Bader_charges": {"M": 3.15, "X": -1.4, "Y": -1.63, "H": 0.64}, "other_bonds_changed": {"made": {"O–Y": 3, "Y–N(Y)": 1}, "parted": {"O–Y": 4}}, "gap_at_Γ_eV": {"r²SCAN+rVV10": 4.56, "PBE0-D3(BJ)": 6.56}}, "products": {"distances_Å": {"M–X": 4.02, "M–Y": 1.78, "Y–H": 5.33, "X–H": 0.97}, "Bader_charges": {"M": 3.18, "X": -1.32, "Y": -1.66, "H": 0.59}, "Y's_neighbours_Å": "H 1.03, H 1.03, Si 1.78, Y 2.40", "other_bonds_changed": {"made": {"O(X)–Y": 1, "O–Y": 3, "Y–N(Y)": 1}, "parted": {"O–Y": 3}}, "gap_at_Γ_eV": {"r²SCAN+rVV10": 4.58, "PBE0-D3(BJ)": 6.57}}, "atoms_about_M_at_the_top_Å": "Si(M) 0.00 0.00 0.00; O 0.40 0.87 -1.29; O -0.53 -1.54 -0.20; O 1.17 -0.42 1.11; N(Y) -0.54 1.30 1.05; H -0.90 1.03 1.97; H -1.25 1.95 0.70; O(X) -2.55 -0.01 -0.30; H(H) -2.70 0.61 0.47; Y -0.53 -1.79 2.13; Y 1.73 1.79 1.80; Y -2.65 -2.05 -1.05; O -2.16 -0.30 2.91; O -2.51 2.98 -0.85; O -3.32 1.71 1.42; Y -3.76 1.33 -1.55; Si -3.46 0.63 2.58; O 0.13 3.49 2.72; O -4.11 -0.70 -2.21; O -4.72 -0.40 2.44", "rates": {"25 °C": {"log10_prefactor_per_s": 13.0, "log10_rate_once_there_per_s": -27.0, "log10_rate_at_1_bar_per_s": -37.9, "its_range_over_the_methods": [-43.4, -37.9], "free_energy_of_reaction_eV": 1.79}, "400 °C": {"log10_prefactor_per_s": 12.6, "log10_rate_once_there_per_s": -5.1, "log10_rate_at_1_bar_per_s": -14.6, "its_range_over_the_methods": [-17.0, -14.6], "free_energy_of_reaction_eV": 2.45}, "900 °C": {"log10_prefactor_per_s": 12.4, "log10_rate_once_there_per_s": 2.3, "log10_rate_at_1_bar_per_s": -6.5, "its_range_over_the_methods": [-7.9, -6.5], "free_energy_of_reaction_eV": 3.28}}}, "doubts": ["Some of these results are doubtful; see the notes after them."], "notes_on_the_results": {"doubts": ["The path's own end is only 0.01 eV under its top, so the way on to the products' lowest form may pass higher."]}}, {"cell": 3, "atoms_M_and_X": [78, 11], "chosen_for": "a low top", "outcome": "The path has 2 saddles. The molecule rests on another atom than M, and the barrier includes its move from there, where it may split more easily. M and X stay bonded in the products.", "over_the_free_gas_and_the_bare_film_eV": {"before the top": {"r²SCAN+rVV10": -0.82, "r²SCAN": -0.5, "rev-vdW-DF2": -0.6, "PBE0-D3(BJ)": -0.8}, "top": {"r²SCAN+rVV10": 0.35, "r²SCAN": 0.69, "rev-vdW-DF2": 0.45, "PBE0-D3(BJ)": 0.35}, "products": {"r²SCAN+rVV10": 0.04, "r²SCAN": 0.37, "rev-vdW-DF2": 0.13, "PBE0-D3(BJ)": 0.0}}, "barrier_eV": {"r²SCAN+rVV10": 1.17, "r²SCAN": 1.19, "rev-vdW-DF2": 1.05, "PBE0-D3(BJ)": 1.15}, "r²SCAN+rVV10": {"zero-point_energies_to_add_eV": {"before the top": 0.15, "top": 0.05, "products": 0.1}, "top's_imaginary_wavenumber_with_the_rest_of_the_film_held_per_cm": 78, "each_step's_start,_saddle_and_end_over_the_path's_start,_at_the_search's_settings,_eV": [[0.0, 0.74, 0.21], [0.21, 1.15, 0.83]], "bare_film": {"M's_neighbours_Å": "O 1.61, O 1.63, O 1.63, O 1.65", "X's_neighbours_Å": "Si 1.61, Y 2.26, Y 2.51", "angles_at_X_from_M_degrees": [88, 141], "distances_Å": {"M–X": 1.61}, "Bader_charges": {"M": 3.22, "X": -1.56}, "gap_at_Γ_eV": {"r²SCAN+rVV10": 4.72, "PBE0-D3(BJ)": 6.71}}, "before the top": {"distances_Å": {"M–X": 1.61, "M–Y": 3.23, "Y–H": 1.03, "X–H": 2.35}, "Bader_charges": {"M": 3.22, "X": -1.56, "Y": -1.34, "H": 0.45}, "Y's_neighbours_Å": "H 1.02, H 1.02, H 1.03, Y 2.41, Y 2.79", "other_bonds_changed": {"made": {"Y–N(Y)": 2}}, "gap_at_Γ_eV": {"r²SCAN+rVV10": 4.78, "PBE0-D3(BJ)": 6.74}}, "top": {"distances_Å": {"M–X": 1.74, "M–Y": 2.45, "Y–H": 3.25, "X–H": 0.99}, "Bader_charges": {"M": 3.17, "X": -1.5, "Y": -1.47, "H": 0.68}, "other_bonds_changed": {"made": {"O–Y": 1, "Y–N(Y)": 2}, "parted": {"O–Y": 1}}, "gap_at_Γ_eV": {"r²SCAN+rVV10": 4.67, "PBE0-D3(BJ)": 6.52}}, "products": {"distances_Å": {"M–X": 1.82, "M–Y": 1.89, "Y–H": 3.18, "X–H": 0.98}, "Bader_charges": {"M": 3.2, "X": -1.45, "Y": -1.55, "H": 0.65}, "Y's_neighbours_Å": "H 1.03, H 1.03, Si 1.89, Y 2.60", "other_bonds_changed": {"made": {"O–Y": 2, "Y–N(Y)": 1}, "parted": {"O–Y": 2}}, "gap_at_Γ_eV": {"r²SCAN+rVV10": 4.75, "PBE0-D3(BJ)": 6.73}}, "atoms_about_M_at_the_top_Å": "Si(M) 0.00 0.00 0.00; O 0.40 -0.90 1.29; O -0.08 1.59 0.36; O -1.62 -0.49 0.08; O(X) 1.56 0.06 -0.77; H(H) 2.29 -0.57 -0.52; N(Y) -0.43 -0.70 -2.30; H -0.80 -1.56 -1.91; H -1.23 -0.05 -2.33; Y 1.88 2.45 -0.45; O 0.84 1.91 -2.55; Y 1.70 -0.08 -3.23; O 3.15 -0.91 1.67; O 2.11 -3.36 -0.27; O 3.74 -1.17 -1.37; O 3.67 1.30 -1.84; Si 4.75 0.07 -1.38; Y -1.37 -1.35 -4.67", "rates": {"25 °C": {"log10_prefactor_per_s": 14.4, "log10_rate_once_there_per_s": -5.4, "log10_rate_at_1_bar_per_s": -5.4, "its_range_over_the_methods": [-7.5, -3.7], "free_energy_of_reaction_eV": 0.58}, "400 °C": {"log10_prefactor_per_s": 13.8, "log10_rate_once_there_per_s": 5.0, "log10_rate_at_1_bar_per_s": 1.8, "its_range_over_the_methods": [-0.7, 1.8], "free_energy_of_reaction_eV": 1.2}, "900 °C": {"log10_prefactor_per_s": 13.6, "log10_rate_once_there_per_s": 8.6, "log10_rate_at_1_bar_per_s": 3.3, "its_range_over_the_methods": [1.8, 3.3], "free_energy_of_reaction_eV": 1.97}}}}, {"cell": 3, "atoms_M_and_X": [83, 22], "chosen_for": "being typical", "outcome": "The path has 2 saddles. With the rest of the film held, the reacting atoms have no unstable vibration at the top, so their softest stands in for it, and any rate is rougher. The products' lowest form is 0.15 eV under the path's own end.", "over_the_free_gas_and_the_bare_film_eV": {"before the top": {"r²SCAN+rVV10": 2.17, "r²SCAN": 2.47, "rev-vdW-DF2": 2.16, "PBE0-D3(BJ)": 2.0}, "top": {"r²SCAN+rVV10": 2.38, "r²SCAN": 2.69, "rev-vdW-DF2": 2.34, "PBE0-D3(BJ)": 2.19}, "products": {"r²SCAN+rVV10": 1.48, "r²SCAN": 1.77, "rev-vdW-DF2": 1.62, "PBE0-D3(BJ)": 1.26}}, "barrier_eV": {"r²SCAN+rVV10": 0.21, "r²SCAN": 0.21, "rev-vdW-DF2": 0.18, "PBE0-D3(BJ)": 0.18}, "r²SCAN+rVV10": {"zero-point_energies_to_add_eV": {"before the top": 0.15, "top": 0.12, "products": 0.08}, "each_step's_start,_saddle_and_end_over_the_path's_start,_at_the_search's_settings,_eV": [[0.0, 0.2, -0.06], [-0.06, 0.02, -0.55]], "bare_film": {"M's_neighbours_Å": "O 1.61, O 1.62, O 1.62, O 1.64", "X's_neighbours_Å": "Si 1.64, Si 1.66, Y 2.50", "angles_at_X_from_M_degrees": [101, 121], "distances_Å": {"M–X": 1.64}, "Bader_charges": {"M": 3.22, "X": -1.66}, "gap_at_Γ_eV": {"r²SCAN+rVV10": 4.72, "PBE0-D3(BJ)": 6.71}}, "before the top": {"distances_Å": {"M–X": 1.77, "M–Y": 1.93, "Y–H": 1.06, "X–H": 2.26}, "Bader_charges": {"M": 3.22, "X": -1.63, "Y": -1.53, "H": 0.52}, "Y's_neighbours_Å": "H 1.02, H 1.03, H 1.06, Si 1.93, Y 2.43", "other_bonds_changed": {"made": {"O(X)–Y": 1, "O–Y": 3, "Y–N(Y)": 1}, "parted": {"O–Y": 6, "O(X)–Y": 1}}, "gap_at_Γ_eV": {"r²SCAN+rVV10": 4.75, "PBE0-D3(BJ)": 6.72}}, "top": {"distances_Å": {"M–X": 2.33, "M–Y": 1.83, "Y–H": 1.07, "X–H": 2.27}, "Bader_charges": {"M": 3.18, "X": -1.55, "Y": -1.56, "H": 0.53}, "other_bonds_changed": {"made": {"O(X)–Y": 1, "O–Y": 4, "Y–N(Y)": 1}, "parted": {"O–Y": 6, "O(X)–Y": 1}}, "gap_at_Γ_eV": {"r²SCAN+rVV10": 4.7, "PBE0-D3(BJ)": 6.63}}, "products": {"distances_Å": {"M–X": 3.24, "M–Y": 1.72, "Y–H": 3.02, "X–H": 1.07}, "Bader_charges": {"M": 3.21, "X": -1.53, "Y": -1.65, "H": 0.66}, "Y's_neighbours_Å": "H 1.01, H 1.03, Si 1.72, Y 2.39", "other_bonds_changed": {"made": {"O(X)–Y": 1, "O–Y": 2, "Y–N(Y)": 1}, "parted": {"O–Y": 4, "O(X)–Y": 1}}, "gap_at_Γ_eV": {"r²SCAN+rVV10": 4.64, "PBE0-D3(BJ)": 6.57}}, "atoms_about_M_at_the_top_Å": "Si(M) 0.00 0.00 0.00; O -1.41 0.64 0.54; O 0.77 1.27 -0.70; O -0.47 -0.84 -1.34; N(Y) -0.20 -1.29 1.29; H(H) -0.18 -0.59 2.10; H -1.13 -1.71 1.05; O(X) 1.91 -0.12 1.33; O 2.00 -1.17 -0.87; H 0.54 -2.00 1.39; Si 2.88 -1.07 0.48; O 0.08 0.71 3.06; O -2.17 -2.58 -0.19; Y -1.84 1.87 2.36; Y 2.40 1.37 2.91; O -2.09 -0.65 3.53; O 3.16 -2.69 0.80; O 1.30 -3.19 2.49; Y -0.63 -2.55 3.41; O 4.35 -0.51 0.27; O 4.01 -0.13 3.46", "rates": {"25 °C": {"log10_prefactor_per_s": 13.3, "log10_rate_once_there_per_s": 9.7, "log10_rate_at_1_bar_per_s": -37.5, "its_range_over_the_methods": [-42.7, -34.2], "free_energy_of_reaction_eV": 2.03}, "400 °C": {"log10_prefactor_per_s": 13.1, "log10_rate_once_there_per_s": 11.5, "log10_rate_at_1_bar_per_s": -14.4, "its_range_over_the_methods": [-16.8, -13.0], "free_energy_of_reaction_eV": 2.7}, "900 °C": {"log10_prefactor_per_s": 13.1, "log10_rate_once_there_per_s": 12.2, "log10_rate_at_1_bar_per_s": -6.5, "its_range_over_the_methods": [-7.8, -5.7], "free_energy_of_reaction_eV": 3.56}}}, "doubts": ["Some of these results are doubtful; see the notes after them."], "notes_on_the_results": {"doubts": ["With the gas taken from the path's start, the film relaxes to a form 1.03 eV over its first, so energies over the bare film may be too high by as much, and the barrier off by as much."]}}], "run_times": ["r²SCAN+rVV10 relaxation of the film alone, in VASP, 3 runs (110 atoms): 250 to 1,769 s each on 16 vCPUs (AMD EPYC).", "a search for the reaction's paths with the learned potential PET-MAD and D3(BJ), 3 runs (114 atoms): 4,477 to 4,708 s each on 8 vCPUs (Intel Xeon).", "r²SCAN+rVV10 search for the saddle and its two sides, in VASP, with the learned potential PET-MAD choosing the steps, 6 runs (114 atoms): 2,209 to 6,786 s each on 16 vCPUs (AMD EPYC).", "r²SCAN+rVV10 relaxation of the products, in VASP, with the learned potential PET-MAD choosing the steps, 6 runs (114 atoms): 284 to 501 s each on 16 vCPUs (AMD EPYC, Intel Xeon).", "r²SCAN+rVV10 relaxation of the film once the gas is taken out, in VASP, with the learned potential PET-MAD choosing the steps, 7 runs (110 atoms): 296 to 1,166 s each on 16 vCPUs (AMD EPYC, Intel Xeon).", "a search for the molecule's other poses with the learned potential PET-MAD and D3(BJ), 6 runs (114 atoms): 91 to 149 s each on 4 vCPUs (AMD EPYC, Intel Xeon).", "single points in r²SCAN+rVV10, then rev-vdW-DF2, then r²SCAN, then PBE0-D3(BJ), in VASP, 22 runs (4 to 114 atoms): 165 to 7,081 s each on 16 vCPUs (AMD EPYC, Intel Xeon).", "r²SCAN+rVV10 vibrations of the reacting atoms, by finite differences, in VASP, 24 runs (110 to 114 atoms): 974 to 3,805 s each on 16 vCPUs (AMD EPYC, Intel Xeon).", "r²SCAN+rVV10 single points with no spin, opposed spins and as a triplet, in VASP, 12 runs (114 atoms): 679 to 2,625 s each on 16 vCPUs (AMD EPYC, Intel Xeon).", "r²SCAN+rVV10 relaxation of the intact molecule, in VASP, with the learned potential PET-MAD choosing the steps (114 atoms): 167 s on 16 vCPUs (AMD EPYC).", "r²SCAN+rVV10 relaxation and vibrations of the free gas, in VASP (4 atoms): 650 s on 16 vCPUs (Intel Xeon)."]}